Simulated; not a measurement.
{"formula": "Ru3Pt5", "space_group": "P4/mmm", "property": "Bader charges", "method": {"name": "r²SCAN, with Bader's analysis of the density", "program": "our DFT code", "known_error": "In our tests on over 100 crystals, our DFT code's and VASP's mean charges of an element differed by 0.01 e in the median, and by about 0.3 e at most, in perchlorates, where our DFT code's match a calculation with all the electrons."}, "notes": ["Sites are numbered by element in the order of the structure's list, and are given only where an element's atoms differ by 0.05 e or more.", "A Bader charge is not an oxidation state: in a salt it's usually smaller, and in an alloy it also counts how the atoms share the space.", "Our own script averages the atoms' charges, and gives any maximum of the density on a bond between two like atoms of a non-metal or metalloid to those atoms.", "Electrons between the atoms, as in an electride, count as an atom's unless the density has a maximum there.", "The values leave out spin–orbit coupling.", "The remaining notes are on the crystal's structure and ground state.", "The magnetic orders were compared without spin–orbit coupling, which is strong on Ru, and can change which is lowest."], "caution": "The crystal's structure or ground state is in some doubt; see the notes after the results.", "structure": {"cell": {"a": 2.729, "c": 15.704}, "sites": [["Ru", "1a", 0, 0, 0], ["Ru", "2h", 0.5, 0.5, 0.376], ["Pt", "1b", 0, 0, 0.5], ["Pt", "2g", 0, 0, 0.2555], ["Pt", "2h", 0.5, 0.5, 0.1204]], "relaxed_in": "r²SCAN", "starting_structure": "a calculated one from the Alexandria database"}, "values": {"mean_charges_e": {"Ru": 0.39, "Pt": -0.23}, "charges_of_unlike_sites_e": {"Pt1": -0.33, "Pt2": -0.21, "Pt3": -0.21}, "mean_basin_volumes_Å3": {"Ru": 13.0, "Pt": 15.6}}, "ground_state": {"method": "r²SCAN", "program": "our DFT code", "energy_above_hull_meV_per_atom": 51, "magnetic_order": "ferrimagnetic", "kind_of_order_is_decided_in_this_method": false}, "notes_on_the_results": {"notes": ["The remaining notes are on the crystal's structure and ground state.", "The magnetic order is undecided, since the lowest states are too close to rank with confidence. DFT often gives a metal weak moments that the real one lacks, so this one's may not be real."]}, "run_times": {"this_property": ["Our DFT code, r²SCAN single point with Bader charges (8 atoms, 784 k-points, spin-polarised): 2.4 min on 4 vCPUs (Intel Xeon)."]}}